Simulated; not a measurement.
{"formula": "Ca2TaWO6", "space_group": "P2_1/c", "property": "altermagnetism and spin splitting", "method": {"name": "r²SCAN+U (U = 3 eV on W)", "program": "dft", "known_error": "Its classing of a given order agreed with a second analysis for all 137 antiferromagnets in our tests, so it is as sure as the calculated order and structure."}, "notes": ["These values belong to the calculated collinear order, which may well not be the real one, and another order would have others.", "The values leave out spin–orbit coupling.", "The remaining notes are on the crystal's structure and ground state.", "A non-collinear magnetic order, of which none was calculated, may be lower.", "The gap in r²SCAN+U may be too narrow, but a U on Mo or W can also open a gap in a crystal that is really a metal.", "The magnetic orders were compared without spin–orbit coupling, which is strong on W, and can change which is lowest.", "r²SCAN+U can choose the wrong magnetic order, or give one to a crystal that really has none."], "caution": "The crystal's structure or ground state is in some doubt; see the notes after the results.", "values": {"is_altermagnet": false, "largest_spin_moment_within_a_sphere_μB": 1.43, "best_other_order_less_best_altermagnet_meV_per_magnetic_atom": -0.6}, "structure": {"cell": {"a": 5.483, "b": 5.69, "c": 9.558, "beta": 124.64}, "sites": [["Ca", "4e", 0.266, 0.0522, 0.7528], ["Ta", "2a", 0, 0, 0], ["W", "2d", 0.5, 0, 0.5], ["O", "4e", 0.1418, 0.0389, 0.2418], ["O", "4e", 0.2481, 0.7132, 0.0568], ["O", "4e", 0.3393, 0.1934, 0.0464]], "relaxed_in": "r²SCAN+U (U = 3 eV on W)", "starting_structure": "a calculated one from the Alexandria database"}, "ground_state": {"method": "r²SCAN+U", "program": "dft", "energy_above_hull_meV_per_atom": 65, "magnetic_order": "antiferromagnetic"}, "notes_on_the_results": {"notes": ["In the calculated order, spins are parallel out to 5.48 Å, and opposed in half of the W–W pairs at 5.56 Å and in half at 5.59 Å. The real crystal's pattern can be another.", "It isn't an altermagnet, since a translation takes one spin's atoms to the other's, which makes the two spins' bands the same at every k-point. Of the orders that were searched, the best altermagnet lies 0.6 meV per W higher.", "The remaining notes are on the crystal's structure and ground state.", "The lowest calculated mixture of competing phases rests on the fitted energy of W, with which that metal's compounds are usually off by 0.1 eV for each of its atoms, and seldom by over 0.3. Alloys and other metal-rich compounds of W are left out in r²SCAN+U, and one of them might lower the mixture.", "In rougher runs, whose k-points may differ, another magnetic order lies only 1.1 meV per W above the one that is given, and has a gap in r²SCAN+U that is about 0.3 eV narrower.", "The ground state's band edges weren't searched for again with spin–orbit coupling, so its gap with that may be too wide."]}}